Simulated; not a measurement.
{"formula": "Na2Ba6Mn2Ru2O17", "space_group": "P6_3/mmc", "property": "band gap", "method": {"name": "HSE06, without phonons or spin–orbit coupling", "program": "dft", "known_error": "In our tests on 44 magnetic insulators of 3d metals, HSE06 missed the measured gap, mostly an edge of absorption, by 0.7 eV on average, and was usually too wide."}, "notes": ["Whether the gap is direct is judged in the zone of the magnetic cell, which is twice as large as the crystal's primitive cell and folds its bands.", "Excitations within a partly filled d shell can absorb light far below this gap.", "An atomic sphere holds only a third to three quarters of a 4d or 5d ion's spin.", "The remaining notes are on the crystal's structure and ground state.", "r²SCAN+U can choose the wrong magnetic order, or give one to a crystal that really has none."], "caution": "Some of these results are doubtful; see the notes after them.", "values": {"band_gap_eV": 2.87, "gap_type": "indirect, but nearly direct", "least_direct_gap_eV": 2.89, "sizes_of_the_largest_moments_within_atomic_spheres_μB": {"Mn": 1.55, "Ru": 1.49, "O": 0.2}}, "structure": {"cell": {"a": 5.829, "c": 29.61}, "sites": [["Na", "4e", 0, 0, 0.1245], ["Ba", "2a", 0, 0, 0], ["Ba", "2b", 0, 0, 0.25], ["Ba", "4f", "1/3", "2/3", 0.0924], ["Ba", "4f", "1/3", "2/3", 0.6784], ["Mn", "4f", "1/3", "2/3", 0.5524], ["Ru", "4f", "1/3", "2/3", 0.2046], ["O", "4f", "1/3", "2/3", 0.0039], ["O", "6h", 0.4876, 0.9752, 0.25], ["O", "12k", 0.1774, 0.3548, 0.1701], ["O", "12k", 0.1769, 0.3538, 0.5734]], "relaxed_in": "r²SCAN+U (U = 1.7 eV on Mn)", "starting_structure": "a measured one from the Crystallography Open Database"}, "ground_state": {"method": "r²SCAN+U", "program": "dft", "energy_above_hull_meV_per_atom": 0, "band_gap_eV": 1.54, "magnetic_order": "antiferromagnetic"}, "notes_on_the_results": {"notes": ["HSE06 can hold up moments and open a false gap in a compound of a 4d or 5d metal that is really a metal, as many ruthenates and molybdates are.", "The remaining notes are on the crystal's structure and ground state.", "The ground state leaves out spin–orbit coupling, which is strong on Ru, and can change or remove the moments, and with them the order and any gap."]}, "run_times": {"this_property": ["HSE06 single point with band energies (116 atoms, 6 k-points, bands at 3 k-points, spin-polarised): 8.1 min on 32 vCPUs (AMD EPYC)."]}}